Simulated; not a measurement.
{"formula": "LaNi2Si2", "space_group": "I4/mmm", "property": "orbital make-up of the electronic states", "method": {"name": "r²SCAN, with Löwdin's projections of the states", "program": "our DFT code", "known_error": "In our tests on 61 crystals, our DFT code and VASP agreed within 0.05 eV on a centre and 1 point on a share nine times in ten, but another choice of orbitals often changes a share by 10 to 60% of itself, and typically moves a centre by 0.1 eV, or by 0.3 for an early metal's d and 0.7 for a metal's p."}, "notes": ["Our DFT code projects the states on free atoms' orbitals, made orthogonal by Löwdin's method, and our own script averages over energy, so counts and shares are approximate.", "A shell's centre is the mean energy of the middle 80% of its filled states, over all its element's atoms, and its marks are the means around their 10% and 90% points. Its count includes its share of the bonds, so a formally empty shell has one too.", "Energies are from the Fermi level, and states are counted down to −12 eV, or −17 for La 5d and Si 3p. A shell may have gaps between its marks, so its centre is a mean and needn't be a level. Weight in a distant band can pull a mark far out, and the centre too.", "Densities of states are of both spins, and are converged to about 5%, except beside narrow peaks and in dips. Those at the Fermi level are averaged over about 0.1 eV, so beside a steep edge they take in its tail.", "The rest of the states lies in shells that aren't named, such as most elements' outer s, or in no orbital, as between the atoms. Most metals' empty p shells aren't projected on, so their neighbours' counts and shares take in part of that weight.", "The d shell of La is wide enough to take in part of the neighbours' states, so its weight in the filled states and at the Fermi level can be too high.", "The f shell of La is empty in the free atom, so its count is mixed in from other states, and its weight in the filled states and at the Fermi level depends much on the projection."], "structure": {"cell": {"a": 4.102, "c": 9.677}, "sites": [["La", "2a", 0, 0, 0], ["Ni", "4d", 0, 0.5, 0.25], ["Si", "4e", 0, 0, 0.3645]], "relaxed_in": "r²SCAN", "starting_structure": "a calculated one from the Materials Project"}, "values": {"filled_shells": {"La 5d": {"electrons_per_atom": 2.4, "centre_eV": -2.81, "lower_mark_eV": -8.2, "upper_mark_eV": -0.3}, "La 4f": {"electrons_per_atom": 0.2, "centre_eV": -2.16, "lower_mark_eV": -5.5, "upper_mark_eV": -0.3}, "Ni 3d": {"electrons_per_atom": 8.9, "centre_eV": -2.14, "lower_mark_eV": -3.5, "upper_mark_eV": -0.8}, "Si 3p": {"electrons_per_atom": 3.0, "centre_eV": -3.21, "lower_mark_eV": -6.7, "upper_mark_eV": -0.6}}, "states_at_the_fermi_level_per_eV_per_atom": 0.71, "mean_states_per_eV_per_atom_in_ranges_from_the_fermi_level": {"−1.5 to 0 eV": 0.74, "−0.3 to 0 eV": 0.93, "0 to 0.3 eV": 0.55, "0 to 1.5 eV": 0.35}, "shares_at_the_fermi_level_percent": {"Ni 3d": 46, "Si 3p": 23, "La 5d": 22, "La 4f": 2, "the rest": 7}, "states_at_the_fermi_level_per_eV_per_atom_of_its_element": {"La 5d": 0.78, "La 4f": 0.067, "Ni 3d": 0.82, "Si 3p": 0.41}}, "ground_state": {"method": "r²SCAN", "program": "our DFT code", "energy_above_hull_meV_per_atom": 0, "magnetic_order": "none"}, "notes_on_the_results": {"notes": ["Within 1.5 eV of the Fermi level the density of states, per eV and atom and averaged over about 0.1 eV, is highest (1.31) at −0.45 eV. It stays above half of that from −0.62 to +0.03 eV. Within 1.5 eV of the Fermi level it is lowest (0.16) at +1.35 eV."]}, "run_times": {"this_property": ["Our DFT code, r²SCAN single point with density of states (5 atoms, 10×10×10 k-mesh, 17×17×17 k-mesh for the density of states): 32 s on 4 vCPUs (Intel Xeon)."]}}